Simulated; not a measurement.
{"formula": "BaCu2GeS4", "space_group": "P3_121", "property": "relaxed structure and ground state", "method": {"name": "LAK", "program": "VASP 6.6.1", "in_general": "The crystal is relaxed with density functional theory in VASP, a plane-wave PAW code, using LAK, a meta-GGA functional, with spin. DFT starts from a learned potential's guess (PET-MAD or PET-OMat) where that lies near the starting structure, and from the starting structure too where the guess goes far. A few collinear magnetic orders are tried wherever a moment survives, and the relaxation keeps the starting symmetry unless such an order lowers it. All this is at 0 K, for perfectly ordered crystals, without zero-point energy, spin–orbit coupling, a Hubbard U or long-range dispersion forces. VASP gives the energies, forces and stresses, and our own optimiser moves the atoms and the cell, with the stress corrected for the finite cutoff."}, "values": {"volume_Å3_per_atom": 22.65, "density_g_per_cm3": 4.26, "formation_energy_eV_per_atom": -0.999, "band_gap_eV": 1.55, "least_direct_gap_eV": 1.57, "magnetic_order": "none"}, "structure": {"cell": {"a": 6.322, "c": 15.702}, "sites": [["Ba", "3a", 0.4265, 0, "1/3"], ["Cu", "6c", 0.0643, 0.4083, 0.4205], ["Ge", "3b", 0.2884, 0, "5/6"], ["S", "6c", 0.0465, 0.5276, 0.0537], ["S", "6c", 0.0892, 0.7589, 0.4978]], "relaxed_in": "LAK", "starting_structure": "a measured one from the Crystallography Open Database", "before_relaxation": {"space_group": "P3_1", "cell": {"a": 6.215, "c": 15.534}, "sites": [["Ba", "3a", 0, 0.4363, 0], ["Cu", "3a", 0.0746, 0.4109, 0.7561], ["Cu", "3a", 0.4083, 0.075, 0.9097], ["Ge", "3a", 0, 0.286, 0.4991], ["S", "3a", 0.0379, 0.5199, 0.3892], ["S", "3a", 0.0931, 0.7626, 0.8316], ["S", "3a", 0.3298, 0.2375, 0.5051], ["S", "3a", 0.5166, 0.037, 0.2816]]}}, "measured": ["Measured at an unlisted temperature, in space group P3_1: a = 6.215 Å and c = 15.534 Å (Zeitschrift für Naturforschung B 34, 386, 1979; COD 7221250). The relaxed volume is 4.6% larger. The relaxed crystal is more symmetric than the measured one: its cell's shape differs by strains of up to 0.4%, and its atoms are displaced by up to 0.09 Å."], "notes_on_the_results": {"notes": ["Relaxed BaCu₂GeS₄: space group P3_121, 24 atoms in the primitive cell, 22.65 Å³ per atom, 4.26 g/cm³", "The crystal began in space group P3_1 with 24 atoms in the primitive cell, and ended within 0.03 Å of this higher symmetry.", "Neighbours: Ba has 8 S at 3.21 to 3.31 Å. Cu has 4 S at 2.36 to 2.46 Å [CuS₄, with angles of 97 to 133°]. Ge has 4 S at 2.25 Å [GeS₄ tetrahedron, angles 105 to 116°]. S1 has 1 Ge at 2.25 Å, 2 Cu at 2.37 and 2.43 Å and 2 Ba at 3.26 and 3.31 Å. S2 has 1 Ge at 2.25 Å, 2 Cu at 2.36 and 2.46 Å and 2 Ba at 3.21 and 3.25 Å. The shortest Ba–Cu distance is 3.54 Å and Cu–Ge 3.76 Å.", "DFT ends in this structure both from the starting structure and from a learned potential's guess.", "Formation energy: −0.999 eV per atom, from bcc Ba (space group Im-3m), fcc Cu (space group Fm-3m), Ge (space group Fd-3m) and orthorhombic S₈ (space group Fddd).", "Magnetism: no moments survive from a start with parallel spins.", "Band gap (LAK): 1.55 eV, indirect, from a point near k = (0, 0, 0.17) to Γ. At their nearest, the two edges' k-points lie 0.07 Å⁻¹ apart. The least direct gap is 1.57 eV, at Γ. Here k is in the reciprocal axes of the conventional cell."], "on_the_method": {"caveats": ["It was published in P3₁, but has P3₁21 within 0.1 Å."]}}, "run_times": {"this_calculation": ["The learned potential PET-MAD, first guess at the structure, which DFT may not use (24 atoms): 11 s on 4 vCPUs (Intel Xeon).", "VASP, LAK single point, 2 runs (24 atoms, 9 k-points, spin-polarised, light settings): 6.5 to 7.1 min each on 4 vCPUs (AMD EPYC).", "The learned potential PET-OMat, finite-difference Hessian to precondition DFT's relaxation, 3 runs (24 atoms): 9 to 11 s each on 4 vCPUs (AMD EPYC), summing to 29 s.", "VASP, LAK relaxation, 3 runs (24 atoms): from 18 min (9 k-points, 13 steps) to 25 min (50 k-points, 9 steps) on 16 vCPUs, summing to 67 min.", "VASP, LAK single point with band energies (24 atoms, 32 k-points, bands at 33 k-points): 19 min on 16 vCPUs (AMD EPYC).", "Together these used 24 vCPU-hours."]}}